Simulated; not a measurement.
{"formula": "BaAuScTe3", "space_group": "C2/m", "property": "Mössbauer parameters", "of": {"nucleus": "197Au"}, "method": {"name": "r²SCAN+rVV10", "program": "dft", "known_error": "Those of linear gold(I) were 11 to 38% too small, and those of square-planar gold(III) up to 1.9 mm/s off, most of all where the measured one is near zero."}, "notes": ["Spin–orbit coupling is left out, which can move the gradients at and beside Au and Te. In our tests it moved some heavy elements' by next to nothing, and Bi's in Bi₂Se₃ by over half.", "The remaining notes are on the crystal's structure and ground state.", "Without spin–orbit coupling, a narrow gap in r²SCAN+rVV10 of a compound of Sb, Te, Hg or Tl can be too wide as well as too narrow.", "With spin–orbit coupling a gap in r²SCAN+rVV10 is usually too narrow, so it needn't be nearer the real one than the gap without."], "structure": {"cell": {"a": 19.419, "b": 4.341, "c": 8.9, "beta": 99.77}, "sites": [["Ba", "4i", 0.1303, 0, 0.5801], ["Au", "4i", 0.4542, 0, 0.7917], ["Sc", "4i", 0.1629, 0, 0.0885], ["Te", "2a", 0, 0, 0], ["Te", "2d", 0, 0.5, 0.5], ["Te", "4i", 0.3151, 0, 0.6833], ["Te", "4i", 0.3212, 0, 0.1223]], "relaxed_in": "r²SCAN+rVV10", "starting_structure": "a calculated one from the Open Quantum Materials Database"}, "values": {"sites": {"Au": {"isomer_shift_mm_per_s": null, "quadrupole_splitting_mm_per_s": 0.88, "Vzz_1e21_V_per_m2": 7.95, "asymmetry": 0.5, "Vzz_axis": "along b"}}}, "ground_state": {"method": "r²SCAN+rVV10", "program": "dft", "energy_above_hull_meV_per_atom": 104, "magnetic_order": "none"}, "notes_on_the_results": {"notes": ["The parameters are for atoms at rest. Velocities are for the γ ray of 77.3 keV. The splitting has the sign of eQVzz, for the ground level's tabulated quadrupole moment Q of +547 mb (Stone, IAEA, INDC(NDS)-0833, 2021).", "At Au the isomer shift comes out as −0.71 mm/s.", "By Löwdin's projections in the DFT code, Au's d orbitals hold 9.79 electrons, and dxy + dx²−y² − (dxz + dyz)/2 − dz² is −0.01, with z along the axis of Vzz. These counts move charge from anions to cations, so they compare only between sites with like neighbours, and to about 0.03 electron. A positive imbalance makes Vzz more positive, but uneven p orbitals, which aren't counted, often outweigh it.", "The isomer shift is against a source in Pt, from the density at the nucleus by a straight line that is fitted to the measured shifts of 12 sites. It misses those by nearly a fifth of their range, so the shift isn't given as a value."]}, "run_times": {"this_property": ["r²SCAN+rVV10 single point with electric field gradients (12 atoms, 120 k-points): 73 s on 4 vCPUs (Intel Xeon).", "r²SCAN+rVV10 single point (12 atoms, 120 k-points): 26 s on 16 vCPUs (Intel Xeon).", "Together these used 12 vCPU-minutes."]}}